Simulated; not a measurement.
{"formula": "BaZrO3", "space_group": "I4/mcm", "property": "point defect", "of": {"defect": "N on O's site", "site": ["O", "4a", 0, 0, 0.25]}, "method": {"name": "HSE06 supercell at one k-point, with the atoms held where r²SCAN left them after a search in PBEsol, and corrected for its size", "program": "VASP 6.6.1, with our DFT code for the band gap and the permittivities, and pydefect 0.10.1 for the correction", "known_error": "Only two deep acceptors' levels were checked, which were 0.06 and 0.13 eV deeper than measured."}, "notes": ["The remaining notes are on the crystal's structure and ground state.", "The gap in r²SCAN is typically 20 to 30% too narrow, by our tests."], "caution": "Some of these results are doubtful; see the notes after them.", "structure": {"cell": {"a": 5.946, "c": 8.412}, "sites": [["Ba", "4b", 0, 0.5, 0.25], ["Zr", "4c", 0, 0, 0], ["O", "4a", 0, 0, 0.25], ["O", "8h", 0.2429, 0.7429, 0]], "relaxed_in": "r²SCAN", "starting_structure": "a calculated one from the Materials Project"}, "values": {"host_band_gap_eV": 4.7, "stable_charges": null, "transition_levels": [{"charges": "+3/+2", "above_valence_band_eV": 1.15, "below_conduction_band_eV": 3.55}, {"charges": "+2/0", "above_valence_band_eV": null, "below_conduction_band_eV": null}, {"charges": "0/-1", "above_valence_band_eV": 1.85, "below_conduction_band_eV": 2.84}]}, "ground_state": {"method": "r²SCAN", "program": "our DFT code", "energy_above_hull_meV_per_atom": 0, "magnetic_order": "none"}, "notes_on_the_results": {"notes": ["Charges from +3 to −1 were calculated, in a supercell of 60 atoms whose images lie 10.3 Å apart. There, at one mean-value k-point, away from Γ, VASP relaxed 17 defect structures with PBEsol, and then, with r²SCAN, the best at each charge that the defect held. A relaxation stops, often at its first step in the second functional, once it is predicted to gain under 4 meV more in the first or 8 meV in the second, and that gain is counted. One that runs out of steps may have up to 50 meV left. The size correction (after Kumagai and Oba) uses a static permittivity of 53. Of two sites it is on the one that is lowest at a charge of −1, by 0.02 eV in PBEsol. Its other charges were started only there, and on another site its levels may differ.", "VASP then ran HSE06 on five of the defect's structures and on the perfect cell, with the atoms held. Those are the states that were stable in r²SCAN or might become so, and the hybrid hasn't tested any other charge. The valence-band top is the perfect cell's highest level, moved by r²SCAN's step from its k-point to the true top, and the gap of 4.7 eV is HSE06's by our DFT code.", "The study in r²SCAN has these doubts. The closed shell at a charge of +1 came out unstable beside a stable open one, from whose structure it wasn't started. So a lower form or spin of it may have been missed, and its energy and levels aren't settled. The hybrid ran only on its structures, so a level beside a charge of +1 isn't settled here either.", "As the Fermi level rises through the gap, the defect's charge seems to go from +3 to +2, then 0, then −1. (+3/+2) lies 1.15 eV above the valence-band top and 3.55 eV below the conduction-band bottom. (+2/0) isn't settled, and came out 1.55 eV above the valence-band top and 3.15 eV below the conduction-band bottom. It takes more than one electron at once (negative U), and there the charge +1 lies 0.43 eV higher. (0/−1) lies 1.85 eV above the valence-band top and 2.84 eV below the conduction-band bottom.", "Counting from the valence-band top, the study from r²SCAN's energies, in the same gap, has (+3/+2) at 1.26 eV; (+2/0) at 1.43 eV; (0/−1) at 1.90 eV. Not all of that study's levels are settled.", "At a charge of −1, it has 2 Zr at 2.05 Å, where O had 2 Zr at 2.10 Å. At a charge of 0, with one unpaired electron and 74% of the atoms' spin on one N, it has 2 Zr at 2.17 Å and 4 Ba at 2.93 to 3.04 Å, where O had 2 Zr at 2.10 Å and 4 Ba at 2.97 Å. At a charge of +2, with one unpaired electron and 86% of the atoms' spin on one N and one O, it has 1 O at 1.37 Å and 1 Zr at 2.24 Å, where O had 2 Zr at 2.10 Å (of which 1 Zr is now 2.31 Å away), and one O atom has moved 1.6 Å towards the defect's site. At a charge of +3, with two unpaired electrons and 87% of the atoms' spin on one N and one O, it has 1 O at 1.28 Å, where O had 2 Zr at 2.10 Å (of which 2 Zr are now 2.39 Å away), and lies 0.4 Å off the site, and one O atom has moved 1.4 Å towards the defect's site.", "At a charge of +3, HSE06 leaves a force of 1.2 eV/Å, net of any in the perfect cell, on an atom, so that state might gain up to some tenths of an eV by relaxing.", "No charge more positive than +3 was calculated, though it may reach one, so a level may be missing. Each charge's spin was chosen in PBEsol, at a k-point that splits degenerate levels, so a higher one may be the true one. Only the nearest neighbours are listed, so longer bonds may be left out.", "HSE06 often makes so wide a gap too narrow, by a few tenths of an eV or, in the widest, by over 2 eV, so levels may lie further from one edge or both than is given, and one just inside the true gap may be missed."]}, "run_times": {"this_property": ["Our DFT code, r²SCAN single point, 2 runs (10 atoms): 7 s (75 k-points) and 11 s (245 k-points) on 4 vCPUs (AMD EPYC).", "Our DFT code, HSE06 single point (10 atoms, 75 k-points): 12 s on 16 vCPUs (AMD EPYC).", "Our DFT code, r²SCAN single point with band energies (10 atoms, 5×5×5 k-mesh, bands at 4 k-points): 5 s on 4 vCPUs (AMD EPYC).", "Our DFT code, r²SCAN DFPT Γ-point phonons, permittivity and Born charges with their ground state (10 atoms, 75 k-points, further k-points of its own for the field's response): 11 s on 16 vCPUs (AMD EPYC).", "pydefect, finite-size charge corrections, 22 runs: 2 to 3 s each on 4 vCPUs, summing to 53 s.", "Its runs, timed or not, include those on the perfect crystal, and the semilocal search for the defect's structures."]}}